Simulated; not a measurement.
{"formula": "LaAsOSe2", "space_group": "P4/nmm", "property": "band gap under pressure", "method": {"name": "r²SCAN+rVV10, from cells of slightly less and more volume with the shape and atoms relaxed, at 0 K", "program": "dft", "known_error": "In our tests of r²SCAN on nine mostly stiff crystals without moments, the gap's dE/d ln V was on average 1.0 eV from the measured one and its dE/dP 7 meV per GPa, though a soft crystal's error per GPa can be many times that."}, "notes": ["Its molecules, chains or layers are only weakly bound to one another, so the modulus, and any slope per GPa, is rough."], "caution": "Some of these results are doubtful; see the notes after them.", "structure": {"origin_choice": 2, "cell": {"a": 3.962, "c": 14.083}, "sites": [["La", "2c", 0.25, 0.25, 0.0909], ["As", "2c", 0.25, 0.25, 0.6302], ["O", "2a", 0.75, 0.25, 0], ["Se", "2c", 0.25, 0.25, 0.3956], ["Se", "2c", 0.25, 0.25, 0.797]], "relaxed_in": "r²SCAN+rVV10", "starting_structure": "a calculated one from the Alexandria database"}, "values": {"gap_slope_with_pressure_meV_per_GPa": -18.9, "gap_slope_with_log_volume_eV": 1.09, "least_direct_gap_slope_with_log_volume_eV": 0.9, "hydrostatic_bulk_modulus_GPa": 57.9}, "ground_state": {"method": "r²SCAN+rVV10", "program": "dft", "energy_above_hull_meV_per_atom": 62, "band_gap_eV": 0.35, "magnetic_order": "none"}, "notes_on_the_results": {"notes": ["With 1% less and more volume (steps of 0.01 in ln V), and the shape and atoms relaxed, the pressure changes by +0.60 and −0.56 GPa, which is a bulk modulus of 57.9 GPa. Each 1% of volume changes a by 0.22% and c by 0.57%.", "The r²SCAN+rVV10 gap changes by −12 meV when squeezed and by +10 meV when stretched, so dE/d ln V is 1.09 eV and dE/dP is −18.9 meV per GPa.", "The least direct gap changes by −10 meV when squeezed and by +9 meV when stretched, so its dE/d ln V is 0.90 eV and its dE/dP is −15.6 meV per GPa.", "A small strain leads to a lower energy, so the structure may be unstable, and these results are for it with its symmetry kept.", "A slope of under 1 eV in the volume is within the method's error, so even its sign is unsure.", "The remaining notes are on the crystal's structure and ground state.", "In r²SCAN+rVV10, a gap as narrow as this crystal's is often half the real one, or less."]}, "run_times": {"this_property": ["r²SCAN+rVV10 relaxation in a fixed cell, 5 runs (10 atoms, 196 k-points): from 8 s (3 steps) to 13 s (4 steps) on 16 vCPUs (AMD EPYC), summing to 55 s.", "r²SCAN+rVV10 single point with band energies, 3 runs (10 atoms, 128 k-points): from 11 s (bands at 43 k-points) to 14 s (bands at 35 k-points) on 4 vCPUs (AMD EPYC), summing to 38 s.", "Together these used 17 vCPU-minutes."]}}